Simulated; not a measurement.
{"formula": "Pr2MgNi2", "space_group": "P4/mbm", "property": "Raman spectrum", "method": {"name": "harmonic modes at Γ, from force constants by perturbation theory in r²SCAN", "program": "Our DFT code, with our own scripts for the modes and their symmetries", "known_error": "In our tests on 8 metals, half of 23 measured Raman lines were met within 2.1%, but three were 13 to 15% off."}, "notes": ["The lines' areas aren't calculated.", "The k-points can move a metal's low modes far: in our tests a denser mesh raised one by half in one metal, and made a large imaginary one real in another.", "Our tests of these vibrations against measurement had no crystal with a partly filled 4f shell in the core.", "The remaining notes are on the crystal's structure and ground state.", "Pr is calculated as trivalent, with its 4f electrons held in the core, so their moment and levels are left out. Its PAW file is pslibrary's, regenerated with an added f projector that was set by agreement with VASP."], "caution": "Some of these results are doubtful; see the notes after them.", "values": {"lines_allowed_by_symmetry": 8, "strongest_line_cm-1": null, "strongest_line_percent_of_area": null, "strongest_line_efficiency_1e-9_per_cm_per_sr": null, "total_efficiency_1e-9_per_cm_per_sr": null, "lines": [{"frequency_cm-1": 66, "symmetry": "A1g", "kinetic_energy_and_motion": "Pr 86%"}, {"frequency_cm-1": 73, "symmetry": "B1g", "kinetic_energy_and_motion": "Pr 71%, Ni 29%"}, {"frequency_cm-1": 82, "symmetry": "Eg", "kinetic_energy_and_motion": "Pr 90%"}, {"frequency_cm-1": 85, "symmetry": "B1g", "kinetic_energy_and_motion": "Ni 71%, Pr 29%"}, {"frequency_cm-1": 119, "symmetry": "B2g", "kinetic_energy_and_motion": "Pr 71%, Ni 29%"}, {"frequency_cm-1": 121, "symmetry": "Eg", "kinetic_energy_and_motion": "Ni 90%"}, {"frequency_cm-1": 157, "symmetry": "B2g", "kinetic_energy_and_motion": "Ni 71%, Pr 29%"}, {"frequency_cm-1": 164, "symmetry": "A1g", "kinetic_energy_and_motion": "Ni 86%"}], "optical_modes_by_where_symmetry_allows_them": {"Raman": "2A1g + 2B1g + 2B2g + 2Eg", "infrared": "2A2u + 5Eu", "neither Raman nor infrared": "A1u + 2A2g + 2B1u"}}, "structure": {"cell": {"a": 7.547, "c": 3.893}, "sites": [["Pr", "4g", 0.1764, 0.6764, 0], ["Mg", "2b", 0, 0, 0.5], ["Ni", "4h", 0.3845, 0.8845, 0.5]], "relaxed_in": "r²SCAN", "starting_structure": "a calculated one from the Materials Project"}, "ground_state": {"method": "r²SCAN", "program": "our DFT code", "energy_above_hull_meV_per_atom": 0, "magnetic_order_without_4f_moments": "none"}, "notes_on_the_results": {"notes": ["In r²SCAN the crystal has no gap, so any laser would be in resonance.", "A separate calculation of its harmonic spectrum, by frozen waves, found no imaginary mode at its own wavevectors."]}, "run_times": {"this_property": ["Our DFT code, r²SCAN DFPT Γ-point phonons with their ground state (10 atoms, 400 k-points): 6.5 min on 16 vCPUs (AMD EPYC)."]}}